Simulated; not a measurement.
{"formula": "Ba3SrCa2Mo2O12", "space_group": "P-4m2", "property": "Raman spectrum", "method": {"name": "harmonic modes at Γ, from force constants, Born charges and Raman tensors by perturbation theory in r²SCAN, with Placzek's formula for a powder's areas at 532 nm and 300 K, off resonance", "program": "The DFT code, with our own scripts for the modes, their symmetries and their areas", "known_error": "In our tests on 40 insulators, half of 110 measured Raman lines were met within 1.4%, and nine in ten within 7%; none of those crystals had an imaginary mode at Γ."}, "notes": ["Strongest means of largest area. Widths aren't calculated, and a narrow line may stand taller.", "A mode whose frequency is imaginary or zero has no Raman strength.", "Only a few kinds of bond are examined in naming a mode's motion, so it may also stretch others.", "Polar modes are given at their transverse frequencies, with only the Raman area that is scattered within about 15 cm⁻¹ of those. Their longitudinal and oblique waves scatter at other frequencies, and are left out of the lines, the total and the shares.", "A negative frequency is an imaginary one.", "Stability away from Γ wasn't calculated.", "The remaining notes are on the crystal's structure and ground state.", "The gap in r²SCAN is typically 20 to 30% too narrow, by our tests."], "caution": "Some of these results are doubtful; see the notes after them.", "values": {"lines_allowed_by_symmetry": 37, "strongest_line_cm-1": null, "strongest_line_percent_of_area": null, "strongest_line_efficiency_1e-9_per_cm_per_sr": null, "total_efficiency_1e-9_per_cm_per_sr": null, "lines": [{"frequency_cm-1": -120, "symmetry": "E", "area_percent_of_strongest": null, "kinetic_energy_and_motion": "O 99%; turns MoO₆ groups"}, {"frequency_cm-1": -93, "symmetry": "B1", "area_percent_of_strongest": null, "kinetic_energy_and_motion": "O 100%; turns MoO₆ groups"}, {"frequency_cm-1": -34, "symmetry": "E", "area_percent_of_strongest": null, "kinetic_energy_and_motion": "Sr 76%, O 17%"}, {"frequency_cm-1": 49, "symmetry": "B2", "area_percent_of_strongest": null, "kinetic_energy_and_motion": "Sr 61%, Ba 21%"}, {"frequency_cm-1": 72, "symmetry": "E", "area_percent_of_strongest": null, "kinetic_energy_and_motion": "Ba 96%"}, {"frequency_cm-1": 78, "symmetry": "B2", "area_percent_of_strongest": null, "kinetic_energy_and_motion": "Ba 84%"}, {"frequency_cm-1": 82, "symmetry": "E", "area_percent_of_strongest": null, "kinetic_energy_and_motion": "Ba 76%, O 16%"}, {"frequency_cm-1": 98, "symmetry": "E", "area_percent_of_strongest": null, "kinetic_energy_and_motion": "Ba 42%, O 28%, Mo 21%"}, {"frequency_cm-1": 100, "symmetry": "B2", "area_percent_of_strongest": null, "kinetic_energy_and_motion": "Ba 69%, O 15%"}, {"frequency_cm-1": 101, "symmetry": "E", "area_percent_of_strongest": null, "kinetic_energy_and_motion": "O 37%, Ba 32%, Mo 24%"}, {"frequency_cm-1": 130, "symmetry": "B2", "area_percent_of_strongest": null, "kinetic_energy_and_motion": "Ba 81%, Sr 18%"}, {"frequency_cm-1": 142, "symmetry": "A1", "area_percent_of_strongest": null, "kinetic_energy_and_motion": "Mo 64%, O 20%, Ca 15%; shifts MoO₆ groups"}, {"frequency_cm-1": 147, "symmetry": "E", "area_percent_of_strongest": null, "kinetic_energy_and_motion": "O 92%; turns MoO₆ groups"}, {"frequency_cm-1": 161, "symmetry": "E", "area_percent_of_strongest": null, "kinetic_energy_and_motion": "O 96%; bends MoO₆ groups"}, {"frequency_cm-1": 188, "symmetry": "E", "area_percent_of_strongest": null, "kinetic_energy_and_motion": "O 92%; bends MoO₆ groups"}, {"frequency_cm-1": 204, "symmetry": "B1", "area_percent_of_strongest": null, "kinetic_energy_and_motion": "O 100%; bends MoO₆ groups"}, {"frequency_cm-1": 247, "symmetry": "E", "area_percent_of_strongest": null, "kinetic_energy_and_motion": "Ca 49%, O 37%"}, {"frequency_cm-1": 249, "symmetry": "B2", "area_percent_of_strongest": null, "kinetic_energy_and_motion": "Ca 45%, O 38%"}, {"frequency_cm-1": 251, "symmetry": "E", "area_percent_of_strongest": null, "kinetic_energy_and_motion": "Ca 54%, O 40%"}, {"frequency_cm-1": 259, "symmetry": "A1", "area_percent_of_strongest": null, "kinetic_energy_and_motion": "Ca 67%, O 31%"}, {"frequency_cm-1": 340, "symmetry": "E", "area_percent_of_strongest": null, "kinetic_energy_and_motion": "Mo 47%, Ca 44%"}, {"frequency_cm-1": 341, "symmetry": "B2", "area_percent_of_strongest": null, "kinetic_energy_and_motion": "Mo 47%, Ca 44%"}, {"frequency_cm-1": 368, "symmetry": "E", "area_percent_of_strongest": null, "kinetic_energy_and_motion": "O 91%; bends MoO₆ groups"}, {"frequency_cm-1": 375, "symmetry": "E", "area_percent_of_strongest": null, "kinetic_energy_and_motion": "O 39%, Mo 32%, Ca 25%; bends MoO₆ groups"}, {"frequency_cm-1": 402, "symmetry": "B2", "area_percent_of_strongest": null, "kinetic_energy_and_motion": "O 99%; bends MoO₆ groups"}, {"frequency_cm-1": 403, "symmetry": "E", "area_percent_of_strongest": null, "kinetic_energy_and_motion": "O 98%; bends MoO₆ groups"}, {"frequency_cm-1": 427, "symmetry": "A1", "area_percent_of_strongest": null, "kinetic_energy_and_motion": "O 85%; bends MoO₆ groups"}, {"frequency_cm-1": 437, "symmetry": "A1", "area_percent_of_strongest": null, "kinetic_energy_and_motion": "O 77%; bends MoO₆ groups"}, {"frequency_cm-1": 563, "symmetry": "A1", "area_percent_of_strongest": null, "kinetic_energy_and_motion": "O 99%; stretches Mo–O antisymmetrically"}, {"frequency_cm-1": 566, "symmetry": "B1", "area_percent_of_strongest": null, "kinetic_energy_and_motion": "O 100%; stretches Mo–O antisymmetrically"}, {"frequency_cm-1": 580, "symmetry": "E", "area_percent_of_strongest": null, "kinetic_energy_and_motion": "O 92%; stretches Mo–O antisymmetrically"}, {"frequency_cm-1": 587, "symmetry": "B2", "area_percent_of_strongest": null, "kinetic_energy_and_motion": "O 94%; stretches Mo–O antisymmetrically"}, {"frequency_cm-1": 589, "symmetry": "E", "area_percent_of_strongest": null, "kinetic_energy_and_motion": "O 94%; stretches Mo–O antisymmetrically"}, {"frequency_cm-1": 609, "symmetry": "A1", "area_percent_of_strongest": null, "kinetic_energy_and_motion": "O 88%; stretches Mo–O antisymmetrically"}, {"frequency_cm-1": 709, "symmetry": "B2", "area_percent_of_strongest": null, "kinetic_energy_and_motion": "O 99%; stretches Mo–O antisymmetrically"}, {"frequency_cm-1": 811, "symmetry": "B2", "area_percent_of_strongest": null, "kinetic_energy_and_motion": "O 100%; stretches Mo–O symmetrically"}, {"frequency_cm-1": 823, "symmetry": "A1", "area_percent_of_strongest": null, "kinetic_energy_and_motion": "O 100%; stretches Mo–O symmetrically"}], "optical_modes_by_where_symmetry_allows_them": {"Raman": "7A1 + 3B1", "Raman and infrared": "10B2 + 17E", "neither Raman nor infrared": "3A2"}, "mean_electronic_permittivity": 4.41}, "structure": {"cell": {"a": 5.909, "c": 8.354}, "sites": [["Ba", "1a", 0, 0, 0], ["Ba", "1b", 0.5, 0.5, 0], ["Ba", "1c", 0.5, 0.5, 0.5], ["Sr", "1d", 0, 0, 0.5], ["Ca", "2g", 0, 0.5, 0.2493], ["Mo", "2g", 0, 0.5, 0.7463], ["O", "2g", 0, 0.5, 0.5184], ["O", "2g", 0, 0.5, 0.9771], ["O", "8l", 0.2281, 0.2693, 0.7462]], "relaxed_in": "r²SCAN", "starting_structure": "a calculated one from the Materials Project"}, "ground_state": {"method": "r²SCAN", "program": "dft", "energy_above_hull_meV_per_atom": 18, "magnetic_order": "none"}, "notes_on_the_results": {"notes": ["Its lines under 50 cm⁻¹ aren't counted among the strongest, in the shares or in the efficiencies. They lie close to the laser's own line, and their areas go nearly as the inverse square of an unsure frequency. As calculated, and in percent of the strongest line above 50 cm⁻¹, the area is 5 at 49 cm⁻¹.", "By the unsettled areas, the line of largest area above 50 cm⁻¹, at 823 cm⁻¹ and of symmetry A1, has an efficiency of 318 × 10⁻⁹ per cm and steradian, and 40% of the area of all the transverse lines above 50 cm⁻¹. Together, they have 794 × 10⁻⁹ per cm and steradian.", "No strongest line or area counts as a value, since the structure is unstable as calculated.", "In the vibration at 823 cm⁻¹, with the largest move of an atom taken as 0.1 Å, the first-order changes of length include +0.08 to +0.10 Å for Mo–O (1.90 to 1.93 Å long, and changing most at 1.90) and −0.10 to −0.08 Å for Ca–O (2.25 to 2.27 Å long, and changing most at 2.25).", "For the three strongest lines above 50 cm⁻¹ by the unsettled areas, the sites with at least 15% of the kinetic energy are: O3 (66%) and O1 (20%) in the A1 line at 823 cm⁻¹; O3 (49%), O1 (29%) and O2 (21%) in the E line at 403 cm⁻¹; Ba3 (27%), O3 (22%) and Mo (21%) in the E line at 98 cm⁻¹. An element's sites are numbered in the structure's order.", "With a least direct gap of only 2.49 eV in r²SCAN, the Raman strengths are rough, and in our test a gap of 1.2 eV gave ZnO the wrong strongest line. They grow fast as a gap narrows, so any error in the gap shows in them, and a laser of 2.33 eV that is near the real gap, or above it, gives other strengths, by resonance.", "An imaginary frequency means that in r²SCAN the crystal would distort along that vibration. Moving the atoms along the vibration at 120i cm⁻¹ would lower the space group to Pm or C2, or further, depending on how its components are combined.", "An imaginary mode, A2 at 117i cm⁻¹, isn't Raman-active, and so isn't among the lines."]}, "run_times": {"this_property": ["r²SCAN DFPT Γ-point phonons, permittivity and Born charges with their ground state (20 atoms, 64 k-points, further k-points of its own for the field's response): 74 s on 16 vCPUs (AMD EPYC).", "r²SCAN DFPT Raman tensors and χ⁽²⁾ with their ground state (20 atoms, 48 k-points, further k-points of its own for the field's response): 66 s on 16 vCPUs (AMD EPYC).", "Together these used 37 vCPU-minutes."]}}